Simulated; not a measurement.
{"series": "Wet etching of Si(SiH₃)(OH)₂–SiH₃, with 3 further water molecules", "what_changes": "the etchant", "about": "These values are gathered from the members' own records, and the series may have further members that aren't given here. A pair of members is compared in the methods that have both. The methods disagree on it if two put it in opposite orders, each by more than any stated margin, and it's otherwise too close to tell if one is within that margin. Signs are counted likewise. A percentage is null where the mean size is within the margin. Agreement between methods doesn't show that they're right.", "quantities": [{"quantity": "the free-energy barrier at 25 °C, in kJ/mol, as the largest rise from the separate reactants, their complex or an intermediate", "methods_and_checks": ["Each cluster is a free molecule, whose name gives the bond that breaks after a dash, or as atoms 1 and 2 of its SMILES, and one step's rate isn't a film's etch rate. The functionals' values are def2-TZVPD single points by PySCF 2.15.1, in SMD water unless another continuum is named, on B3LYP-D4's structures, which a learned potential proposed, and with B3LYP-D4's vibrations. Any CCSD(T) is Psi4 1.11's DLPNO, with MP2's correction to the basis limit and ωB97M-V's solvation. The separate reactants are the cluster alone, and the etchant with its waters, each at 1 mol/L but for water, which is pure. Every method's barrier is along the path whose top is the lowest found by ωB97M-V, though it may start from a minimum beside that path, and every method's highest free energy is on that same path, which needn't be the lowest by the other methods. These calculations missed their check against measurements. ωB97M-V's barriers are 13 kJ/mol (17%) off on average for molecules in water, and order 49 of 53 clearly different pairs rightly, but its differences are about as far off as the measured ones are large. Against films' etch rates it's 27 kJ/mol (30%) off for Si, Ge and their compounds, and 44 (54%) too low for metals' oxides. It orders only 24 of 35 clear pairs of films rightly, and wrongly makes nitride faster than silica in dilute HF, and Ge slower than Si in H₂O₂.", {"for": ["OH⁻", "H₃O⁺ (hydrolysis)", "water, helped by HF", "water, helped by F⁻", "water, helped by H₃PO₄", "water, helped by NH₃", "water, helped by ethylenediamine", "OH⁻ with N(CH₃)₄⁺"], "about": "Water's own path also runs in such a bath, so a barrier above water's doesn't mean that this etchant slows the step."}, {"for": ["H₃O⁺ (hydrolysis)"], "about": "H₃O⁺ has to stay beside the bond, and one of its own few waters attacks, so its barrier is probably higher than in a bath. "}, {"for": ["two HF", "HF with H₃O⁺", "F⁻ with NH₄⁺", "HF₂⁻ with NH₄⁺", "HF with HCl", "HF with acetic acid", "HCl", "OH⁻ with N(CH₃)₄⁺", "H₂O₂ with H₃O⁺, as an oxidant", "H₂O₂ with HF, as an oxidant", "H₂O₂ with F⁻, as an oxidant", "H₂O₂ with NH₃, as an oxidant", "H₂O₂ with HCl, as an oxidant", "peracetic acid with HF, as an oxidant", "H₂SO₅, as an oxidant"], "about": "The etchant's parts start together, and the cost of bringing them together from a dilute bath is left out."}, {"for": ["H₂O₂, as an oxidant", "HO₂⁻, as an oxidant", "peracetic acid, as an oxidant", "H₂O₂ with H₃O⁺, as an oxidant", "H₂O₂ with HF, as an oxidant", "H₂O₂ with F⁻, as an oxidant", "H₂O₂ with NH₃, as an oxidant", "H₂O₂ with HCl, as an oxidant", "peracetic acid with HF, as an oxidant", "H₂SO₅, as an oxidant"], "about": "In our oxidations by peroxides, ωB97M-V is on average 14 kJ/mol (about 12% of the barrier) above CCSD(T) at 100 highest saddles whose O–O is over 1.7 Å, by up to 49, but on average level with it at 292 shorter ones. So a barrier with a long O–O is probably too high, and its choice between two mechanisms with unlike O–O lengths is unreliable."}, {"for": ["H₂O₂, as an oxidant", "HO₂⁻, as an oxidant", "peracetic acid, as an oxidant", "H₂O₂ with H₃O⁺, as an oxidant", "H₂O₂ with HF, as an oxidant", "H₂O₂ with F⁻, as an oxidant", "H₂O₂ with NH₃, as an oxidant", "H₂O₂ with HCl, as an oxidant", "peracetic acid with HF, as an oxidant", "H₂SO₅, as an oxidant", "HOCl, as an oxidant", "ClO⁻, as an oxidant", "Cl₂, as an oxidant", "Br₂, as an oxidant"], "about": "The products' complex is the lowest oxidised form that was found, which may lie further steps beyond the last saddle."}, {"for": ["HOCl, as an oxidant", "ClO⁻, as an oxidant"], "about": "The search sought only the transfer of the oxidant's O, and not of its Cl, which may be much faster."}], "members": [{"member": "water", "note": "Direct.", "ωB97M-V": 86.9, "PBE0-D3(BJ)": 82.9, "r²SCAN-D4": 78.1, "LC-ωPBE-D3(BJ)": 101.0, "CCSD(T)": 100.7, "ωB97M-V in C-PCM": 93.7}, {"member": "OH⁻", "note": "Associative.", "ωB97M-V": 44.3, "PBE0-D3(BJ)": 53.4, "r²SCAN-D4": 50.4, "CCSD(T)": 51.3, "ωB97M-V in C-PCM": 44.7}, {"member": "H₃O⁺ (hydrolysis)", "note": "Direct.", "PBE0-D3(BJ)": 135.3, "r²SCAN-D4": 132.1, "LC-ωPBE-D3(BJ)": 152.3, "CCSD(T)": 150.5, "ωB97M-V in C-PCM": 155.9}, {"member": "HF", "note": "Associative.", "ωB97M-V": 70.8, "PBE0-D3(BJ)": 73.2, "r²SCAN-D4": 69.5, "LC-ωPBE-D3(BJ)": 91.0, "CCSD(T)": 82.8, "ωB97M-V in C-PCM": 81.0}, {"member": "F⁻", "note": "Associative.", "ωB97M-V": 42.4, "PBE0-D3(BJ)": 48.8, "r²SCAN-D4": 42.5, "LC-ωPBE-D3(BJ)": 67.0, "CCSD(T)": 50.5, "ωB97M-V in C-PCM": 36.6}, {"member": "HF₂⁻", "note": "Associative.", "ωB97M-V": 56.5, "PBE0-D3(BJ)": 58.7, "r²SCAN-D4": 50.3, "LC-ωPBE-D3(BJ)": 80.8, "CCSD(T)": 69.4, "ωB97M-V in C-PCM": 48.9}, {"member": "two HF", "note": "Associative. Its zero leaves out the coming together of HF and HF from a dilute bath, whose free energy is +4 kJ/mol by ωB97M-V at 1 mol/L, from three waters round each.", "ωB97M-V": 74.7, "PBE0-D3(BJ)": 77.4, "r²SCAN-D4": 71.8, "LC-ωPBE-D3(BJ)": 94.7, "CCSD(T)": 86.9, "ωB97M-V in C-PCM": 85.1}, {"member": "H₂F₃⁻", "note": "Associative.", "ωB97M-V": 48.4, "PBE0-D3(BJ)": 54.1, "r²SCAN-D4": 44.5, "LC-ωPBE-D3(BJ)": 72.3, "ωB97M-V in C-PCM": 51.4}, {"member": "HF with H₃O⁺", "note": "Associative. Its zero leaves out the coming together of HF and H₃O⁺ from a dilute bath, whose free energy is +21 kJ/mol by ωB97M-V at 1 mol/L, from three waters round each.", "ωB97M-V": 87.6, "PBE0-D3(BJ)": 95.4, "r²SCAN-D4": 91.8, "LC-ωPBE-D3(BJ)": 111.2, "ωB97M-V in C-PCM": 113.0}, {"member": "F⁻ with NH₄⁺", "note": "Associative. Its zero leaves out the coming together of F⁻ and NH₄⁺ from a dilute bath, whose free energy is −6 kJ/mol by ωB97M-V at 1 mol/L, from three waters round each.", "ωB97M-V": 52.3, "PBE0-D3(BJ)": 56.3, "r²SCAN-D4": 55.5, "LC-ωPBE-D3(BJ)": 77.1, "ωB97M-V in C-PCM": 43.2}, {"member": "HF₂⁻ with NH₄⁺", "note": "Associative. Its zero leaves out the coming together of HF₂⁻ and NH₄⁺ from a dilute bath, whose free energy is +11 kJ/mol by ωB97M-V at 1 mol/L, from three waters round each.", "ωB97M-V": 53.9, "PBE0-D3(BJ)": 59.2, "r²SCAN-D4": 53.0, "LC-ωPBE-D3(BJ)": 74.6, "ωB97M-V in C-PCM": 53.1}, {"member": "HF with HCl", "note": "Associative. Its zero leaves out the coming together of Cl⁻, H₃O⁺ and HF from a dilute bath, whose free energy is +45 kJ/mol by ωB97M-V at 1 mol/L, from three waters round each.", "ωB97M-V": 84.6, "PBE0-D3(BJ)": 92.0, "r²SCAN-D4": 87.0, "LC-ωPBE-D3(BJ)": 107.9, "CCSD(T)": 90.1, "ωB97M-V in C-PCM": 102.1}, {"member": "HF with acetic acid", "note": "Associative. Its zero leaves out the coming together of C₂H₄O₂ and HF from a dilute bath, whose free energy is +5 kJ/mol by ωB97M-V at 1 mol/L, from three waters round each.", "ωB97M-V": 66.8, "PBE0-D3(BJ)": 68.0, "r²SCAN-D4": 61.8, "LC-ωPBE-D3(BJ)": 82.0, "ωB97M-V in C-PCM": 80.4}, {"member": "water, helped by HF", "note": "Direct.", "ωB97M-V": 99.2, "PBE0-D3(BJ)": 95.5, "r²SCAN-D4": 90.5, "LC-ωPBE-D3(BJ)": 113.3, "CCSD(T)": 112.9, "ωB97M-V in C-PCM": 112.5}, {"member": "water, helped by F⁻", "note": "Associative.", "ωB97M-V": 88.0, "PBE0-D3(BJ)": 88.8, "r²SCAN-D4": 83.3, "LC-ωPBE-D3(BJ)": 101.5, "CCSD(T)": 96.5, "ωB97M-V in C-PCM": 78.5}, {"member": "H₃PO₄", "note": "Direct.", "ωB97M-V": 92.1, "PBE0-D3(BJ)": 89.5, "r²SCAN-D4": 86.2, "LC-ωPBE-D3(BJ)": 106.9, "ωB97M-V in C-PCM": 95.9}, {"member": "water, helped by H₃PO₄", "note": "Direct.", "ωB97M-V": 93.5, "PBE0-D3(BJ)": 90.0, "r²SCAN-D4": 87.4, "LC-ωPBE-D3(BJ)": 106.3, "ωB97M-V in C-PCM": 100.7}, {"member": "HCl", "note": "Direct. Its zero leaves out the coming together of Cl⁻ and H₃O⁺ from a dilute bath, whose free energy is +22 kJ/mol by ωB97M-V at 1 mol/L, from three waters round each.", "ωB97M-V": 106.4, "PBE0-D3(BJ)": 108.1, "r²SCAN-D4": 110.4, "LC-ωPBE-D3(BJ)": 119.4, "CCSD(T)": 115.4, "ωB97M-V in C-PCM": 112.9}, {"member": "NH₃", "note": "Associative.", "ωB97M-V": 89.8, "PBE0-D3(BJ)": 88.8, "r²SCAN-D4": 89.6, "LC-ωPBE-D3(BJ)": 103.9, "CCSD(T)": 101.3, "ωB97M-V in C-PCM": 93.5}, {"member": "water, helped by NH₃", "note": "Associative.", "ωB97M-V": 51.8, "PBE0-D3(BJ)": 48.3, "r²SCAN-D4": 43.6, "LC-ωPBE-D3(BJ)": 52.5, "ωB97M-V in C-PCM": 53.9}, {"member": "water, helped by ethylenediamine", "note": "Associative.", "ωB97M-V": 52.5, "PBE0-D3(BJ)": 58.1, "r²SCAN-D4": 52.1, "LC-ωPBE-D3(BJ)": 57.5, "ωB97M-V in C-PCM": 52.7}, {"member": "OH⁻ with N(CH₃)₄⁺", "note": "Associative. Its zero leaves out the coming together of C₄H₁₂N⁺ and OH⁻ from a dilute bath, whose free energy is +6 kJ/mol by ωB97M-V at 1 mol/L, from three waters round each.", "ωB97M-V": 52.8, "PBE0-D3(BJ)": 59.9, "r²SCAN-D4": 57.8, "LC-ωPBE-D3(BJ)": 56.8, "ωB97M-V in C-PCM": 52.0}, {"member": "NH₂O⁻", "note": "Associative.", "ωB97M-V": 32.2, "PBE0-D3(BJ)": 39.4, "r²SCAN-D4": 36.0, "LC-ωPBE-D3(BJ)": 39.2, "CCSD(T)": 37.1, "ωB97M-V in C-PCM": 39.5}, {"member": "HO₂⁻, keeping its O–O bond", "note": "Associative.", "ωB97M-V": 25.9, "PBE0-D3(BJ)": 39.6, "r²SCAN-D4": 37.5, "LC-ωPBE-D3(BJ)": 49.8, "CCSD(T)": 32.9, "ωB97M-V in C-PCM": 28.4}, {"member": "H₂O₂, as an oxidant", "note": "Oxidation in several steps.", "ωB97M-V": 86.6, "PBE0-D3(BJ)": 78.3, "r²SCAN-D4": 63.0, "LC-ωPBE-D3(BJ)": 106.0, "CCSD(T)": 93.3, "ωB97M-V in C-PCM": 88.0}, {"member": "HO₂⁻, as an oxidant", "note": "Oxidation in several steps.", "ωB97M-V": 27.2, "PBE0-D3(BJ)": 39.5, "r²SCAN-D4": 34.3, "LC-ωPBE-D3(BJ)": 47.4, "CCSD(T)": 32.6, "ωB97M-V in C-PCM": 30.4}, {"member": "peracetic acid, as an oxidant", "note": "Oxidation in several steps.", "ωB97M-V": 76.2, "PBE0-D3(BJ)": 70.4, "r²SCAN-D4": 56.8, "LC-ωPBE-D3(BJ)": 94.9, "CCSD(T)": 80.5, "ωB97M-V in C-PCM": 86.0}, {"member": "H₂O₂ with H₃O⁺, as an oxidant", "note": "Oxidation in several steps. Its zero leaves out the coming together of H₂O₂ and H₃O⁺ from a dilute bath, whose free energy is +17 kJ/mol by ωB97M-V at 1 mol/L, from three waters round each.", "ωB97M-V": 97.4, "PBE0-D3(BJ)": 84.7, "r²SCAN-D4": 55.2, "LC-ωPBE-D3(BJ)": 115.3, "ωB97M-V in C-PCM": 97.8}, {"member": "H₂O₂ with HF, as an oxidant", "note": "Oxidation in several steps. Its zero leaves out the coming together of HF and H₂O₂ from a dilute bath, whose free energy is +10 kJ/mol by ωB97M-V at 1 mol/L, from three waters round each.", "ωB97M-V": 89.4, "PBE0-D3(BJ)": 74.0, "r²SCAN-D4": 60.1, "LC-ωPBE-D3(BJ)": 107.5, "ωB97M-V in C-PCM": 93.6}, {"member": "H₂O₂ with F⁻, as an oxidant", "note": "Oxidation in several steps. Its zero leaves out the coming together of F⁻ and H₂O₂ from a dilute bath, whose free energy is −6 kJ/mol by ωB97M-V at 1 mol/L, from three waters round each.", "ωB97M-V": 75.5, "PBE0-D3(BJ)": 68.3, "r²SCAN-D4": 56.4, "LC-ωPBE-D3(BJ)": 98.8, "ωB97M-V in C-PCM": 59.4}, {"member": "H₂O₂ with NH₃, as an oxidant", "note": "Oxidation in several steps. Its zero leaves out the coming together of NH₃ and H₂O₂ from a dilute bath, whose free energy is +3 kJ/mol by ωB97M-V at 1 mol/L, from three waters round each.", "ωB97M-V": 50.4, "PBE0-D3(BJ)": 52.9, "r²SCAN-D4": 47.0, "LC-ωPBE-D3(BJ)": 62.1, "ωB97M-V in C-PCM": 54.6}, {"member": "H₂O₂ with HCl, as an oxidant", "note": "Oxidation in several steps. Its zero leaves out the coming together of Cl⁻, H₃O⁺ and H₂O₂ from a dilute bath, whose free energy is +42 kJ/mol by ωB97M-V at 1 mol/L, from three waters round each.", "ωB97M-V": 89.1, "PBE0-D3(BJ)": 72.9, "r²SCAN-D4": 51.8, "LC-ωPBE-D3(BJ)": 106.7, "ωB97M-V in C-PCM": 84.7}, {"member": "peracetic acid with HF, as an oxidant", "note": "Oxidation in several steps. Its zero leaves out the coming together of C₂H₄O₃ and HF from a dilute bath, whose free energy is +7 kJ/mol by ωB97M-V at 1 mol/L, from three waters round each.", "ωB97M-V": 79.2, "PBE0-D3(BJ)": 65.7, "r²SCAN-D4": 56.8, "LC-ωPBE-D3(BJ)": 92.0, "ωB97M-V in C-PCM": 83.3}, {"member": "H₂SO₅, as an oxidant", "note": "Oxidation in one step. Its zero leaves out the coming together of HSO₅⁻ and H₃O⁺ from a dilute bath, whose free energy is +20 kJ/mol by ωB97M-V at 1 mol/L, from three waters round each. Its record lists a doubt.", "ωB97M-V": 93.6, "PBE0-D3(BJ)": 86.4, "r²SCAN-D4": 66.1, "LC-ωPBE-D3(BJ)": 102.7, "ωB97M-V in C-PCM": 97.1}, {"member": "HOCl, as an oxidant", "note": "Oxidation in one step.", "ωB97M-V": 74.0, "PBE0-D3(BJ)": 67.3, "r²SCAN-D4": 54.1, "LC-ωPBE-D3(BJ)": 76.4, "CCSD(T)": 84.3, "ωB97M-V in C-PCM": 84.1}, {"member": "ClO⁻, as an oxidant", "note": "Oxidation in one step.", "ωB97M-V": 39.6, "LC-ωPBE-D3(BJ)": 48.2, "CCSD(T)": 44.5, "ωB97M-V in C-PCM": 37.3}, {"member": "Cl₂, as an oxidant", "note": "Oxidation in one step.", "ωB97M-V": 68.9, "PBE0-D3(BJ)": 48.0, "r²SCAN-D4": 36.6, "LC-ωPBE-D3(BJ)": 79.5, "CCSD(T)": 70.3, "ωB97M-V in C-PCM": 72.0}, {"member": "Br₂, as an oxidant", "note": "Oxidation in one step.", "ωB97M-V": 70.3, "PBE0-D3(BJ)": 44.6, "r²SCAN-D4": 32.7, "LC-ωPBE-D3(BJ)": 79.1, "ωB97M-V in C-PCM": 69.9}]}, {"quantity": "the path's highest free energy above the separate reactants at 25 °C, in kJ/mol", "methods_and_checks": ["Each cluster is a free molecule, whose name gives the bond that breaks after a dash, or as atoms 1 and 2 of its SMILES, and one step's rate isn't a film's etch rate. The functionals' values are def2-TZVPD single points by PySCF 2.15.1, in SMD water unless another continuum is named, on B3LYP-D4's structures, which a learned potential proposed, and with B3LYP-D4's vibrations. Any CCSD(T) is Psi4 1.11's DLPNO, with MP2's correction to the basis limit and ωB97M-V's solvation. The separate reactants are the cluster alone, and the etchant with its waters, each at 1 mol/L but for water, which is pure. Every method's barrier is along the path whose top is the lowest found by ωB97M-V, though it may start from a minimum beside that path, and every method's highest free energy is on that same path, which needn't be the lowest by the other methods. These calculations missed their check against measurements. ωB97M-V's barriers are 13 kJ/mol (17%) off on average for molecules in water, and order 49 of 53 clearly different pairs rightly, but its differences are about as far off as the measured ones are large. Against films' etch rates it's 27 kJ/mol (30%) off for Si, Ge and their compounds, and 44 (54%) too low for metals' oxides. It orders only 24 of 35 clear pairs of films rightly, and wrongly makes nitride faster than silica in dilute HF, and Ge slower than Si in H₂O₂.", {"for": ["OH⁻", "H₃O⁺ (hydrolysis)", "water, helped by HF", "water, helped by F⁻", "water, helped by H₃PO₄", "water, helped by NH₃", "water, helped by ethylenediamine", "OH⁻ with N(CH₃)₄⁺"], "about": "Water's own path also runs in such a bath, so a barrier above water's doesn't mean that this etchant slows the step."}, {"for": ["H₃O⁺ (hydrolysis)"], "about": "H₃O⁺ has to stay beside the bond, and one of its own few waters attacks, so its barrier is probably higher than in a bath. "}, {"for": ["two HF", "HF with H₃O⁺", "F⁻ with NH₄⁺", "HF₂⁻ with NH₄⁺", "HF with HCl", "HF with acetic acid", "HCl", "OH⁻ with N(CH₃)₄⁺", "H₂O₂ with H₃O⁺, as an oxidant", "H₂O₂ with HF, as an oxidant", "H₂O₂ with F⁻, as an oxidant", "H₂O₂ with NH₃, as an oxidant", "H₂O₂ with HCl, as an oxidant", "peracetic acid with HF, as an oxidant", "H₂SO₅, as an oxidant"], "about": "The etchant's parts start together, and the cost of bringing them together from a dilute bath is left out."}, {"for": ["H₂O₂, as an oxidant", "HO₂⁻, as an oxidant", "peracetic acid, as an oxidant", "H₂O₂ with H₃O⁺, as an oxidant", "H₂O₂ with HF, as an oxidant", "H₂O₂ with F⁻, as an oxidant", "H₂O₂ with NH₃, as an oxidant", "H₂O₂ with HCl, as an oxidant", "peracetic acid with HF, as an oxidant", "H₂SO₅, as an oxidant"], "about": "In our oxidations by peroxides, ωB97M-V is on average 14 kJ/mol (about 12% of the barrier) above CCSD(T) at 100 highest saddles whose O–O is over 1.7 Å, by up to 49, but on average level with it at 292 shorter ones. So a barrier with a long O–O is probably too high, and its choice between two mechanisms with unlike O–O lengths is unreliable."}, {"for": ["H₂O₂, as an oxidant", "HO₂⁻, as an oxidant", "peracetic acid, as an oxidant", "H₂O₂ with H₃O⁺, as an oxidant", "H₂O₂ with HF, as an oxidant", "H₂O₂ with F⁻, as an oxidant", "H₂O₂ with NH₃, as an oxidant", "H₂O₂ with HCl, as an oxidant", "peracetic acid with HF, as an oxidant", "H₂SO₅, as an oxidant", "HOCl, as an oxidant", "ClO⁻, as an oxidant", "Cl₂, as an oxidant", "Br₂, as an oxidant"], "about": "The products' complex is the lowest oxidised form that was found, which may lie further steps beyond the last saddle."}, {"for": ["HOCl, as an oxidant", "ClO⁻, as an oxidant"], "about": "The search sought only the transfer of the oxidant's O, and not of its Cl, which may be much faster."}], "members": [{"member": "water", "ωB97M-V": 86.9, "PBE0-D3(BJ)": 82.9, "r²SCAN-D4": 78.1, "LC-ωPBE-D3(BJ)": 101.0, "CCSD(T)": 100.7, "ωB97M-V in C-PCM": 93.7}, {"member": "OH⁻", "ωB97M-V": 33.4, "PBE0-D3(BJ)": 39.0, "r²SCAN-D4": 31.2, "LC-ωPBE-D3(BJ)": 41.5, "CCSD(T)": 40.2, "ωB97M-V in C-PCM": 28.2}, {"member": "H₃O⁺ (hydrolysis)", "PBE0-D3(BJ)": 135.3, "r²SCAN-D4": 132.1, "LC-ωPBE-D3(BJ)": 152.3, "CCSD(T)": 150.5, "ωB97M-V in C-PCM": 155.9}, {"member": "HF", "ωB97M-V": 70.8, "PBE0-D3(BJ)": 73.2, "r²SCAN-D4": 69.5, "LC-ωPBE-D3(BJ)": 91.0, "CCSD(T)": 82.8, "ωB97M-V in C-PCM": 81.0}, {"member": "F⁻", "ωB97M-V": 42.4, "PBE0-D3(BJ)": 48.8, "r²SCAN-D4": 42.5, "LC-ωPBE-D3(BJ)": 67.0, "CCSD(T)": 50.5, "ωB97M-V in C-PCM": 36.6}, {"member": "HF₂⁻", "ωB97M-V": 56.5, "PBE0-D3(BJ)": 58.7, "r²SCAN-D4": 50.3, "LC-ωPBE-D3(BJ)": 80.8, "CCSD(T)": 69.4, "ωB97M-V in C-PCM": 48.9}, {"member": "two HF", "ωB97M-V": 74.7, "PBE0-D3(BJ)": 77.4, "r²SCAN-D4": 71.8, "LC-ωPBE-D3(BJ)": 94.7, "CCSD(T)": 86.9, "ωB97M-V in C-PCM": 85.1}, {"member": "H₂F₃⁻", "ωB97M-V": 48.4, "PBE0-D3(BJ)": 54.1, "r²SCAN-D4": 44.5, "LC-ωPBE-D3(BJ)": 72.3, "ωB97M-V in C-PCM": 51.4}, {"member": "HF with H₃O⁺", "ωB97M-V": 87.6, "PBE0-D3(BJ)": 95.4, "r²SCAN-D4": 91.8, "LC-ωPBE-D3(BJ)": 111.2, "ωB97M-V in C-PCM": 113.0}, {"member": "F⁻ with NH₄⁺", "ωB97M-V": 52.3, "PBE0-D3(BJ)": 56.3, "r²SCAN-D4": 55.5, "LC-ωPBE-D3(BJ)": 77.1, "ωB97M-V in C-PCM": 43.2}, {"member": "HF₂⁻ with NH₄⁺", "ωB97M-V": 53.9, "PBE0-D3(BJ)": 59.2, "r²SCAN-D4": 53.0, "LC-ωPBE-D3(BJ)": 74.6, "ωB97M-V in C-PCM": 53.1}, {"member": "HF with HCl", "ωB97M-V": 84.6, "PBE0-D3(BJ)": 92.0, "r²SCAN-D4": 87.0, "LC-ωPBE-D3(BJ)": 107.9, "CCSD(T)": 90.1, "ωB97M-V in C-PCM": 102.1}, {"member": "HF with acetic acid", "ωB97M-V": 66.8, "PBE0-D3(BJ)": 68.0, "r²SCAN-D4": 61.8, "LC-ωPBE-D3(BJ)": 82.0, "ωB97M-V in C-PCM": 80.4}, {"member": "water, helped by HF", "ωB97M-V": 99.2, "PBE0-D3(BJ)": 95.5, "r²SCAN-D4": 90.5, "LC-ωPBE-D3(BJ)": 113.3, "CCSD(T)": 112.9, "ωB97M-V in C-PCM": 112.5}, {"member": "water, helped by F⁻", "ωB97M-V": 88.0, "PBE0-D3(BJ)": 88.8, "r²SCAN-D4": 83.3, "LC-ωPBE-D3(BJ)": 101.5, "CCSD(T)": 96.5, "ωB97M-V in C-PCM": 78.5}, {"member": "H₃PO₄", "ωB97M-V": 92.1, "PBE0-D3(BJ)": 89.5, "r²SCAN-D4": 86.2, "LC-ωPBE-D3(BJ)": 106.9, "ωB97M-V in C-PCM": 95.9}, {"member": "water, helped by H₃PO₄", "ωB97M-V": 93.5, "PBE0-D3(BJ)": 90.0, "r²SCAN-D4": 87.4, "LC-ωPBE-D3(BJ)": 106.3, "ωB97M-V in C-PCM": 100.7}, {"member": "HCl", "ωB97M-V": 106.4, "PBE0-D3(BJ)": 108.1, "r²SCAN-D4": 110.4, "LC-ωPBE-D3(BJ)": 119.4, "CCSD(T)": 115.4, "ωB97M-V in C-PCM": 112.9}, {"member": "NH₃", "ωB97M-V": 89.8, "PBE0-D3(BJ)": 88.8, "r²SCAN-D4": 89.6, "LC-ωPBE-D3(BJ)": 103.9, "CCSD(T)": 101.3, "ωB97M-V in C-PCM": 93.5}, {"member": "water, helped by NH₃", "ωB97M-V": 51.8, "PBE0-D3(BJ)": 48.3, "r²SCAN-D4": 43.6, "LC-ωPBE-D3(BJ)": 52.5, "ωB97M-V in C-PCM": 53.9}, {"member": "water, helped by ethylenediamine", "ωB97M-V": 52.5, "PBE0-D3(BJ)": 50.3, "r²SCAN-D4": 41.1, "LC-ωPBE-D3(BJ)": 54.4, "ωB97M-V in C-PCM": 52.7}, {"member": "OH⁻ with N(CH₃)₄⁺", "ωB97M-V": 26.5, "PBE0-D3(BJ)": 31.8, "r²SCAN-D4": 27.1, "LC-ωPBE-D3(BJ)": 33.7, "ωB97M-V in C-PCM": 16.7}, {"member": "NH₂O⁻", "ωB97M-V": 13.0, "PBE0-D3(BJ)": 16.0, "r²SCAN-D4": 10.4, "LC-ωPBE-D3(BJ)": 23.3, "CCSD(T)": 19.1, "ωB97M-V in C-PCM": 14.0}, {"member": "HO₂⁻, keeping its O–O bond", "ωB97M-V": 25.5, "PBE0-D3(BJ)": 33.6, "r²SCAN-D4": 27.6, "LC-ωPBE-D3(BJ)": 49.8, "CCSD(T)": 32.9, "ωB97M-V in C-PCM": 21.1}, {"member": "H₂O₂, as an oxidant", "ωB97M-V": 86.6, "PBE0-D3(BJ)": 78.3, "r²SCAN-D4": 63.0, "LC-ωPBE-D3(BJ)": 106.0, "CCSD(T)": 93.3, "ωB97M-V in C-PCM": 88.0}, {"member": "HO₂⁻, as an oxidant", "ωB97M-V": 25.7, "PBE0-D3(BJ)": 32.4, "r²SCAN-D4": 23.3, "LC-ωPBE-D3(BJ)": 47.4, "CCSD(T)": 31.7, "ωB97M-V in C-PCM": 22.1}, {"member": "peracetic acid, as an oxidant", "ωB97M-V": 76.2, "PBE0-D3(BJ)": 70.4, "r²SCAN-D4": 56.8, "LC-ωPBE-D3(BJ)": 94.9, "CCSD(T)": 80.5, "ωB97M-V in C-PCM": 86.0}, {"member": "H₂O₂ with H₃O⁺, as an oxidant", "ωB97M-V": 97.4, "PBE0-D3(BJ)": 84.7, "r²SCAN-D4": 55.2, "LC-ωPBE-D3(BJ)": 115.3, "ωB97M-V in C-PCM": 97.8}, {"member": "H₂O₂ with HF, as an oxidant", "ωB97M-V": 89.4, "PBE0-D3(BJ)": 74.0, "r²SCAN-D4": 60.1, "LC-ωPBE-D3(BJ)": 107.5, "ωB97M-V in C-PCM": 93.6}, {"member": "H₂O₂ with F⁻, as an oxidant", "ωB97M-V": 75.5, "PBE0-D3(BJ)": 68.3, "r²SCAN-D4": 56.4, "LC-ωPBE-D3(BJ)": 98.8, "ωB97M-V in C-PCM": 59.4}, {"member": "H₂O₂ with NH₃, as an oxidant", "ωB97M-V": 50.4, "PBE0-D3(BJ)": 52.9, "r²SCAN-D4": 47.0, "LC-ωPBE-D3(BJ)": 62.1, "ωB97M-V in C-PCM": 54.6}, {"member": "H₂O₂ with HCl, as an oxidant", "ωB97M-V": 89.1, "PBE0-D3(BJ)": 72.9, "r²SCAN-D4": 51.8, "LC-ωPBE-D3(BJ)": 106.7, "ωB97M-V in C-PCM": 84.7}, {"member": "peracetic acid with HF, as an oxidant", "ωB97M-V": 79.2, "PBE0-D3(BJ)": 65.7, "r²SCAN-D4": 56.8, "LC-ωPBE-D3(BJ)": 92.0, "ωB97M-V in C-PCM": 83.3}, {"member": "H₂SO₅, as an oxidant", "ωB97M-V": 93.6, "PBE0-D3(BJ)": 86.4, "r²SCAN-D4": 66.1, "LC-ωPBE-D3(BJ)": 102.7, "ωB97M-V in C-PCM": 97.1}, {"member": "HOCl, as an oxidant", "ωB97M-V": 74.0, "PBE0-D3(BJ)": 67.3, "r²SCAN-D4": 54.1, "LC-ωPBE-D3(BJ)": 76.4, "CCSD(T)": 84.3, "ωB97M-V in C-PCM": 84.1}, {"member": "ClO⁻, as an oxidant", "ωB97M-V": 39.6, "LC-ωPBE-D3(BJ)": 48.2, "CCSD(T)": 44.5, "ωB97M-V in C-PCM": 37.3}, {"member": "Cl₂, as an oxidant", "ωB97M-V": 68.9, "PBE0-D3(BJ)": 48.0, "r²SCAN-D4": 36.6, "LC-ωPBE-D3(BJ)": 79.5, "CCSD(T)": 70.3, "ωB97M-V in C-PCM": 72.0}, {"member": "Br₂, as an oxidant", "ωB97M-V": 70.3, "PBE0-D3(BJ)": 44.6, "r²SCAN-D4": 32.7, "LC-ωPBE-D3(BJ)": 79.1, "ωB97M-V in C-PCM": 69.9}]}, {"quantity": "the free energy of the whole reaction with the neutral reagent, between separate molecules with no explicit water at 25 °C, in kJ/mol", "methods_and_checks": ["Each cluster is a free molecule, whose name gives the bond that breaks after a dash, or as atoms 1 and 2 of its SMILES, and one step's rate isn't a film's etch rate. The functionals' values are def2-TZVPD single points by PySCF 2.15.1, in SMD water unless another continuum is named, on B3LYP-D4's structures, which a learned potential proposed, and with B3LYP-D4's vibrations. Any CCSD(T) is Psi4 1.11's DLPNO, with MP2's correction to the basis limit and ωB97M-V's solvation. The separate reactants are the cluster alone, and the etchant with its waters, each at 1 mol/L but for water, which is pure.", "Against eight measured equilibria, ωB97M-V's net reactions are 28 kJ/mol (109%) too favourable for the four in which HF replaces a borate's OH, and 6 (47%) off on average for the rest.", {"for": ["HF"], "about": "Against the NBS tables (Wagman et al., J. Phys. Chem. Ref. Data 11, Suppl. 2, 1982), ωB97M-V in SMD hydrates a lone HF 14 kJ/mol (43%) too weakly, and a water 4 kJ/mol (16%) too strongly, which by itself makes the side with HF too high."}], "members": [{"member": "water", "ωB97M-V": -127.6, "PBE0-D3(BJ)": -106.6, "r²SCAN-D4": -122.2, "LC-ωPBE-D3(BJ)": -113.1, "CCSD(T)": -122.5, "ωB97M-V in C-PCM": -131.7}, {"member": "HF", "ωB97M-V": -163.4, "PBE0-D3(BJ)": -140.1, "r²SCAN-D4": -158.7, "LC-ωPBE-D3(BJ)": -147.7, "CCSD(T)": -158.3, "ωB97M-V in C-PCM": -165.0}, {"member": "H₃PO₄", "ωB97M-V": -124.8, "PBE0-D3(BJ)": -104.0, "r²SCAN-D4": -116.9, "LC-ωPBE-D3(BJ)": -112.7, "CCSD(T)": -121.8, "ωB97M-V in C-PCM": -130.5}, {"member": "HCl", "ωB97M-V": -124.2, "PBE0-D3(BJ)": -107.9, "r²SCAN-D4": -117.3, "LC-ωPBE-D3(BJ)": -111.2, "CCSD(T)": -119.1, "ωB97M-V in C-PCM": -122.8}, {"member": "NH₃", "ωB97M-V": -82.3, "PBE0-D3(BJ)": -64.5, "r²SCAN-D4": -75.5, "LC-ωPBE-D3(BJ)": -70.8, "CCSD(T)": -77.5, "ωB97M-V in C-PCM": -81.0}, {"member": "H₂O₂, as an oxidant", "ωB97M-V": -546.1, "PBE0-D3(BJ)": -519.1, "r²SCAN-D4": -534.9, "LC-ωPBE-D3(BJ)": -534.3, "CCSD(T)": -556.0, "ωB97M-V in C-PCM": -548.6}, {"member": "peracetic acid, as an oxidant", "ωB97M-V": -549.5, "PBE0-D3(BJ)": -520.1, "r²SCAN-D4": -528.8, "LC-ωPBE-D3(BJ)": -538.7, "CCSD(T)": -556.6, "ωB97M-V in C-PCM": -550.0}, {"member": "H₂SO₅, as an oxidant", "ωB97M-V": -568.3, "PBE0-D3(BJ)": -541.2, "r²SCAN-D4": -549.5, "LC-ωPBE-D3(BJ)": -560.0, "CCSD(T)": -575.8, "ωB97M-V in C-PCM": -569.9}, {"member": "HOCl, as an oxidant", "ωB97M-V": -461.3, "PBE0-D3(BJ)": -435.6, "r²SCAN-D4": -453.2, "LC-ωPBE-D3(BJ)": -453.5, "CCSD(T)": -465.5, "ωB97M-V in C-PCM": -466.6}, {"member": "Cl₂, as an oxidant", "ωB97M-V": -395.7, "PBE0-D3(BJ)": -378.1, "r²SCAN-D4": -390.3, "LC-ωPBE-D3(BJ)": -391.1, "CCSD(T)": -393.2, "ωB97M-V in C-PCM": -393.9}, {"member": "Br₂, as an oxidant", "ωB97M-V": -309.0, "PBE0-D3(BJ)": -293.6, "r²SCAN-D4": -302.7, "LC-ωPBE-D3(BJ)": -305.2, "CCSD(T)": -303.2, "ωB97M-V in C-PCM": -307.1}], "agreement": {"margin": 4.0, "all methods": {"on_each_member's_sign": {"agree": 11, "disagree": 0}, "on_each_pair's_order": {"agree": 51, "disagree": 1, "too_close_to_tell": 3}}, "PBE0-D3(BJ) against ωB97M-V": {"on_each_member's_sign": {"agree": 11, "disagree": 0}, "on_each_pair's_order": {"agree": 51, "disagree": 0, "too_close_to_tell": 4}, "mean_difference": 21.9, "mean_absolute_difference_as_percent_of_the_mean_size": 7.0, "mean_absolute_difference_in_changes_between_members_as_percent_of_their_mean_size": 2.5}, "r²SCAN-D4 against ωB97M-V": {"on_each_member's_sign": {"agree": 11, "disagree": 0}, "on_each_pair's_order": {"agree": 51, "disagree": 0, "too_close_to_tell": 4}, "mean_difference": 9.29, "mean_absolute_difference_as_percent_of_the_mean_size": 3.0, "mean_absolute_difference_in_changes_between_members_as_percent_of_their_mean_size": 2.5}, "LC-ωPBE-D3(BJ) against ωB97M-V": {"on_each_member's_sign": {"agree": 11, "disagree": 0}, "on_each_pair's_order": {"agree": 51, "disagree": 0, "too_close_to_tell": 4}, "mean_difference": 10.4, "mean_absolute_difference_as_percent_of_the_mean_size": 3.3, "mean_absolute_difference_in_changes_between_members_as_percent_of_their_mean_size": 2.0}, "CCSD(T) against ωB97M-V": {"on_each_member's_sign": {"agree": 11, "disagree": 0}, "on_each_pair's_order": {"agree": 51, "disagree": 0, "too_close_to_tell": 4}, "mean_difference": 0.245, "mean_absolute_difference_as_percent_of_the_mean_size": 1.7, "mean_absolute_difference_in_changes_between_members_as_percent_of_their_mean_size": 3.0}, "ωB97M-V in C-PCM against ωB97M-V": {"on_each_member's_sign": {"agree": 11, "disagree": 0}, "on_each_pair's_order": {"agree": 51, "disagree": 0, "too_close_to_tell": 4}, "mean_difference": -1.35, "mean_absolute_difference_as_percent_of_the_mean_size": 0.8, "mean_absolute_difference_in_changes_between_members_as_percent_of_their_mean_size": 1.5}}}]}